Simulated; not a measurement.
{"formula": "NdNi2As2", "space_group": "I4/mmm", "property": "surface energy and work function", "of": {"face": "(1 0 3)", "termination": "Ni, with As at 0.39 Å beneath it as cut"}, "method": {"name": "r²SCAN on a slab", "program": "our DFT code", "known_error": "In our r²SCAN tests, work functions were 0.2 eV too low on average and up to 0.7 (37 faces of 16 crystals), and five elements' mean surface energies within 21% of measurement; compounds' are untested."}, "notes": ["The slab has no spin, so any moment that Ni would take up at the face is left out.", "The surface stress is rough: in our test on one face of a metal, it went from 0.8 to 1.9 N/m with the mesh and the thickness.", "The slab is bare and stoichiometric. A learned potential (PET-OMat) chose its cut and starting positions, from which r²SCAN relaxed it. A reconstruction may have been missed, and no other thickness was tried.", "The remaining notes are on the crystal's structure and ground state.", "A real form can lie above another if it is made at high pressure or temperature. DFT can also misrank two forms, as r²SCAN puts rutile above anatase, and hcp Co above bcc.", "Nd is calculated as trivalent, with its 4f electrons held in the core, so their moment and levels are left out. Its PAW file is pslibrary's, regenerated with an added f projector that was set by agreement with VASP."], "caution": "The crystal's structure or ground state is in some doubt; see the notes after the results.", "values": {"surface_energy_J_per_m2": 0.72, "work_function_eV": 3.94, "tensile_surface_stress_averaged_over_directions_N_per_m": 1.2, "outer_atoms_move_out_from_slab_middle_A": {"Ni": -0.44}}, "structure": {"cell": {"a": 4.082, "c": 9.983}, "sites": [["Nd", "2a", 0, 0, 0], ["Ni", "4d", 0, 0.5, 0.25], ["As", "4e", 0, 0, 0.3663]], "relaxed_in": "r²SCAN", "starting_structure": "a calculated one from the Materials Project", "slab": {"atoms": 30, "thickness_A": 15.5, "surface_cell": {"a": 4.08, "b": 8.16, "gamma": 104.5}}}, "ground_state": {"method": "r²SCAN", "program": "our DFT code", "energy_above_hull_meV_per_atom": 23, "magnetic_order_without_4f_moments": "none"}, "notes_on_the_results": {"notes": ["The cut breaks 18.6 Nd–Ni (3.22 Å), 12.4 Nd–As (3.18 Å), 6.2 Ni–As (2.35 Å), 6.2 Ni–Ni (2.89 Å) and 3.1 As–As (2.67 Å) bonds per nm², for the two new faces together.", "The remaining notes are on the crystal's structure and ground state.", "The crystal lies 23 meV per atom above another structure of this formula, a measured one (COD 1540174) in space group P4/nmm."]}, "run_times": {"this_property": ["The learned potential PET-OMat, first guess at the structure, which DFT may not use (5 atoms): 9 s on 4 vCPUs (Intel Xeon).", "The learned potential PET-OMat, screening and relaxations of candidate slabs, 3 runs (at most 112 atoms): from 42 s (1 face) to 2.5 min (12 faces) on 16 vCPUs (AMD EPYC), summing to 4.0 min.", "Our DFT code, r²SCAN relaxation in a fixed cell, 3 runs (cell with vacuum): from 22 s (30 atoms, 45 k-points, 4 steps) to 2.1 min (30 atoms, 45 k-points, 6 steps) on 16 vCPUs, summing to 3.5 min.", "Our DFT code, r²SCAN single point, 4 runs: from 56 s (10 atoms, 1,274 k-points) to 2.0 min (30 atoms, 98 k-points, cell with vacuum) on 16 vCPUs (Intel Xeon), summing to 5.7 min.", "Our DFT code, r²SCAN single point, 2 runs (5 atoms): 94 s (3,528 k-points) and 1.7 min (2,548 k-points) on 4 vCPUs (Intel Xeon).", "Together these used 3.8 vCPU-hours.", "These runs were for 3 cuts of its faces together."]}}